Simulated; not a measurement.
{"title": "A matched pair for the selective deposition of Ru: Ru(EtCp)₂, with butanal as the inhibitor, on Ru(0001) and on AlN", "precursor": "Ru(EtCp)₂ [bis(ethylcyclopentadienyl)ruthenium]", "inhibitor": "butanal", "co-reactant": "H₂ [hydrogen]", "series": ["Selective deposition: Ru(EtCp)₂ [bis(ethylcyclopentadienyl)ruthenium], after each inhibitor, on two surfaces. The first is bare Ru(0001), and the second is AlN(0001), with NH₂ on three in four of the top Al atoms and NH₃ on the rest", "Selective deposition: Ru(EtCp)₂ [bis(ethylcyclopentadienyl)ruthenium], after butanal, on two surfaces. The first is bare Ru(0001), and the second is each member in turn"], "method": "Plane-wave PAW DFT, on periodic slabs. Learned potentials quenched any glass and proposed the poses and paths, and r²SCAN+rVV10 refined the lowest, so it gives the structures, bond lengths and charges. The other functionals' energies are single points on those structures, with hybrids only where the slab has a gap. A lower pose or path may exist, and only a few sorts of first reaction were searched. On a layer those were up to three sorts at what is left of the surface, and one attack on the inhibitor.", "known_errors": "Such calculations failed our test of whether they predict a measured selectivity. A kinetic rule, which we fixed beforehand, turned their energies into a call of growth on one surface, on the other, or with no selectivity. It was right for 22 of 50 published cases (44%), where always saying “no selectivity” is right for 25. Of the 25 selective cases it got 6 and had 3 backwards, and it called 9 of the other 25 selective. Where all the functionals agreed it was right for 19 of 38. On 24 further cases it got 11, as does that same guess. This tests the slabs, the energies and that rule together, and says nothing of any one energy's accuracy. The simpler comparisons of rates that are given here weren't tested themselves, and neither they nor the methods' agreement should be read as a forecast of whether or where a film grows. Each surface is one small, ideal patch, which is taken to stay as it is. A rate is that of the most reactive site that was found, however scarce, so a face with few such sites can seem as reactive as one with many. Steps, grain boundaries, dirt, later reactions, the precursor's decomposition in the gas and the growth of nuclei are left out, so a ratio of first steps' rates isn't a film's selectivity. This method's transition states missed our check against measurements: r²SCAN+rVV10 put 18 of 19, mostly of small molecules on silicon and metals, lower against the gas than experiments do, and was off by 0.38 eV on average (76% of their mean size, or 3.7 decades in a rate at 250 °C), and rev-vdW-DF2 by 0.30 eV (59%). A second check judged r²SCAN+rVV10's mean errors by pass marks that we fixed beforehand. Its measurements are mostly of small molecules, and its desorptions mostly of weakly bound ones, near 200 K. The 55 free-energy barriers to desorption from metals were 22% off, mostly too high, which passes, but is no better than guessing one value for all (rev-vdW-DF2 was 30% off, mostly too low, and misses). Without Au and Ag r²SCAN+rVV10's error is 32%, which would miss. The 31 on bare oxides and graphite were 18% off, which passes (rev-vdW-DF2 was 29% off, and misses). The 20 prefactors of desorption were 1.5 decades off, mostly too high, which only just passes, but is no better than guessing one value for all. The 16 free-energy barriers to a first reaction on metals were 26% off, mostly too low, which misses (rev-vdW-DF2 was 26% off, mostly too low, and misses). The 14 free-energy barriers to a layer's decomposition on metals were 51% off, mostly too high, which misses, and is no better than guessing one value for all (rev-vdW-DF2 was 50% off, and misses). The worst was four times too high, in a perfect layer that left its fragments no free site, and 3 more layers gave no value. The 10 chances that a precursor reacts at a collision were 4.2 decades off, too high in 8, which misses, and is no better than guessing one value for all (rev-vdW-DF2 was 4.0 decades off, too high in 8, and misses). About half of those references are our estimates from the dose that saturates a face, whereas the calculation is for its best site. The 12 chances that H₂ or CH₄ reacts at a collision with a metal were 1.6 decades off, too high in 12, which passes (rev-vdW-DF2 was 1.0 decades off, too high in 10, and passes). The 43 full layers' densities were 27% off, which misses. On metals the outcome was right for 42 of 43 molecules that react on heating, and 18 of 27 that leave whole, which misses. Another 5 of its slowest cases hadn't ended. No rate was checked for a precursor of Mo, Ru or Hf, on a native oxide, or for any precursor on a layer.", "definitions": "Energies are electronic ones, in eV, with no zero-point term. A binding energy, a top and a reaction energy count from the surface and the molecule apart, and are negative where they lie lower. A reaction's top is its highest saddle, or what stands in for one, and its products may lie higher still. Its barrier is that top above the whole molecule's bound state, as it's given. No barrier was searched between that state and the gas or a path's start, so the desorption barrier is taken as the binding's size. A reaction's values are those of the site where its path was followed, and its product may lie lower at another. A table of the fastest reaction's rates takes each method's own fastest at each temperature. But on a layer each reaction's way in from the gas was followed too, and gives the top where it's the harder step. A layer's loss counts from the intact layer, with any co-reactant apart. It's that of one of the better-held molecules, so a weaker one may go sooner, and the last ones later. A method that has no value for it is given r²SCAN+rVV10's in the fates. Those and the uptakes are a freshly dosed layer's, before any co-reactant. A star marks what is bound to the surface, and ·H a molecule or ligand that has taken up a hydrogen.", "rates": {"about": "Rates are by transition-state theory, from each named method's energies on r²SCAN+rVV10's structures, with a value for each temperature. The spread is the range of the methods' logarithms. rev-vdW-DF2 and optB88-vdW are close kin, so their agreement shows little. Gases are ideal, with their translation, rigid rotation, symmetry number and spin. Calculated vibrations are r²SCAN+rVV10's harmonic ones, of the whole molecule and of the surface's light atoms that it engages. A small imaginary one counts as real, and any under 50 cm⁻¹ is raised to that. Estimated vibrations come from a rule of ours, which turns a gas's rigid motions into soft vibrations and is fitted to calculated ones, so their prefactors are only typical ones. On 919 calculated states, most of them outside that fit, it misses the free energy's thermal part by 12% on average (about 13-fold in a rate at 280 °C), and by far more with bulky ligands, so it's shifted to match a like calculated state where there is one. For a bulky precursor that is bonded or reacting on an insulator's layer, that shift instead comes from fits of ours to how tightly its structure is held, made on about 4,000 calculated states. With each face left out in turn, they miss those states' thermal part by 5% on average (about threefold in a rate at 250 °C). They're less sure in the most crowded states, and at a top that is no saddle. On a conductor's layer the same fits are used, and are less sure, since they were made on insulators. They're corrected there by half of their mean miss on the clean face, for that precursor or else for others. Every site is taken to cover 0.2 nm², to match the calculated one, to ignore its neighbours and to trap each molecule that strikes it while it's empty. Desorption follows from that by detailed balance. “At once” marks a constant over kT/h, about 10¹³ s⁻¹, where this theory fails and no spread is given. A reaction's rate is how fast an unreacted site is converted for good, if that were its only reaction. A product can fall back until its by-product leaves, or until a further step uses it up, which is assumed to take a second. Only the time that a site spends unreacted is counted, so a rate can exceed that step's. A layer's group that leaves as a molecule counts as lost only once it's in the gas. An H atom that splits off an arriving molecule on a metal is assumed not to return. The rate includes the wait for a molecule, so it can't exceed the collisions, and methods that all reach that limit may still differ on the barrier. Tunnelling, other conformers and a weakly bound molecule's free gliding are left out, so the spread isn't the whole error. These are single steps on an ideal face, and not rates of growth.", "celsius": [150, 250, 350], "pressures_Pa": {"precursor": 10, "inhibitor": 100, "co-reactant": 100}}, "surfaces": {"Ru(0001)": {"is": "bare Ru(0001)", "work_function_eV": {"r²SCAN+rVV10": 5.15}}, "AlN": {"is": "AlN(0001), with NH₂ on three in four of the top Al atoms and NH₃ on the rest", "note": "The slab is undoped, so the field of the crystal's spontaneous polarisation isn't screened by carriers. Its lowest empty level lies at its back, which narrows its gap and can take an adsorbate's electron.", "slab's_band_edges_from_the_vacuum_eV": {"r²SCAN+rVV10": {"highest_filled": -5.23, "lowest_empty": -2.35}, "HSE06-D3(BJ)": {"highest_filled": -5.87, "lowest_empty": -2.41}}}}, "precursor_on_the_clean_surfaces": {"Ru(0001)": {"cell": "1.01 nm², 64 atoms before the gas, 3×3 k-points and 510 eV", "doubts": ["Some of these results are doubtful; see the notes after them."], "whole_molecule": {"held_by": "3 bonds between its Ru and the face's Ru and 5 bonds between its C and the face's Ru", "shortest_distances_Å": {"its Ru to the face's Ru": 2.56, "its C to the face's Ru": 2.14}, "its_most_stretched_bond": "Ru–C, by 114%", "bader_charge_of_the_bound_molecule_e": -0.38, "binding_energy_eV": {"r²SCAN+rVV10": -3.15, "rev-vdW-DF2": -2.7, "optB88-vdW": -2.62, "spread": "0.53 eV (17%)"}, "vibrations": "calculated", "desorption": {"log10_prefactor_per_second_at_250_C": 18.1, "log10_rate_constant_per_second": {"r²SCAN+rVV10": [-20.3, -13.0, -8.0], "rev-vdW-DF2": [-15.0, -8.6, -4.3], "optB88-vdW": [-14.0, -7.9, -3.7], "spread": [6.3, 5.1, 4.3]}}}, "fastest_reaction_by_r²SCAN+rVV10_at_250_C": {"equation": "Ru(EtCp)₂ → C₁₄H₁₇Ru* + H*, by C–H scission", "doubts": ["Its top is the highest structure on the lowest way through all that DFT's search calculated, and may be no true saddle.", "Some of these results are doubtful; see the notes after them."], "sort": "scission of one of its C–H bonds", "lengths_at_its_top_Å": {"C–H, parting": 1.44}, "bader_charge_of_the_gas's_atoms_at_its_end_e": -0.59, "barrier_eV": {"r²SCAN+rVV10": 0.21, "rev-vdW-DF2": 0.18, "optB88-vdW": 0.22, "spread": "0.04 eV (19%)"}, "reaction_energy_eV": {"r²SCAN+rVV10": -3.94, "rev-vdW-DF2": -3.44, "optB88-vdW": -3.31, "spread": "0.63 eV (16%)"}, "vibrations": "calculated", "log10_prefactor_per_second_at_250_C": 13.0, "notes_on_the_results": {"doubts": ["An approximate top stands in for its transition state, so its rate is rough.", "On its path the molecule comes near its periodic image, so the values include that contact."]}}, "log10_rate_of_the_fastest_reaction_per_site_per_second": {"r²SCAN+rVV10": [4.2, 4.1, 4.1], "rev-vdW-DF2": [4.2, 4.1, 4.1], "optB88-vdW": [4.2, 4.1, 4.1], "spread": [0.0, 0.0, 0.0]}, "other_reactions": [{"equation": "Ru(EtCp)₂ → Ru(EtCp)* + EtCp*", "no_result": "DFT followed it, but its top, its product or its rate was unsound, so its values are left out. As calculated it wasn't clearly faster than those that are given, though it might be."}], "notes_on_the_results": {"doubts": ["The bound molecule comes within 2.3 Å of its periodic image, so its energy includes that contact.", "The bound molecule has a bond far longer than in the gas (Ru–C, by 114%), so it's only loosely called whole. Its binding, and the barriers that count from it, are those of a molecule that has already opened or partly come apart."]}}, "AlN": {"cell": "1.00 nm², 144 atoms before the gas, 1×1 k-points and 510 eV", "doubts": ["Some of these results are doubtful; see the notes after them."], "whole_molecule": {"held_by": "no bond or hydrogen bond, going by distances", "shortest_distances_Å": {"its H to the face's N": 2.46}, "bader_charge_of_the_bound_molecule_e": -0.03, "binding_energy_eV": {"r²SCAN+rVV10": -0.82, "rev-vdW-DF2": -0.71, "optB88-vdW": -1.01, "HSE06-D3(BJ)": -0.85, "ωB97M-V": -0.94, "spread": "0.30 eV (37%)"}, "vibrations": "calculated", "desorption": {"log10_prefactor_per_second_at_250_C": 17.3, "log10_rate_constant_per_second": {"r²SCAN+rVV10": [8.9, 10.5, 11.6], "rev-vdW-DF2": [10.1, 11.5, 12.5], "optB88-vdW": [6.6, 8.7, 10.0], "HSE06-D3(BJ)": [8.4, 10.1, 11.3], "ωB97M-V": [7.4, 9.3, 10.6], "spread": [3.5, 2.8, 2.5]}}}, "fastest_reaction_by_r²SCAN+rVV10_at_250_C": {"equation": "N–H* + Ru(EtCp)₂ → N–Ru(EtCp)* + EtCpH", "doubts": ["Some of these results are doubtful; see the notes after them."], "sort": "exchange of its EtCp with the face's N–H", "lengths_at_its_top_Å": {"N–H, parting": 1.48, "H–C, forming": 1.27, "Ru–N, forming": 2.37}, "barrier_eV": {"r²SCAN+rVV10": 3.57, "rev-vdW-DF2": 3.5, "optB88-vdW": 3.41, "HSE06-D3(BJ)": 3.73, "spread": "0.32 eV (9%)"}, "reaction_energy_with_the_by_product_in_the_gas_eV": {"r²SCAN+rVV10": 1.0, "rev-vdW-DF2": 1.05, "optB88-vdW": 0.81, "HSE06-D3(BJ)": 0.92, "spread": "0.24 eV (24%)"}, "desorption_barrier_of_the_by_product_eV": "The products lie under 0.1 eV higher apart than where the path ended, which may be a strained state.", "vibrations": "calculated", "log10_prefactor_per_second_at_250_C": 12.9, "notes_on_the_results": {"doubts": ["Another proposed path, which might be lower, came to nothing in DFT."]}}, "log10_rate_of_the_fastest_reaction_per_site_per_second": {"r²SCAN+rVV10": [-32.4, -26.3, -22.2], "rev-vdW-DF2": [-32.8, -26.7, -22.4], "optB88-vdW": [-28.2, -23.0, -19.3], "HSE06-D3(BJ)": [-33.9, -27.6, -23.2], "spread": [5.7, 4.6, 3.9]}, "notes_on_the_results": {"doubts": ["The bound molecule comes within 2.6 Å of its periodic image, so its energy includes that contact."]}}}, "inhibitor_on_the_clean_surfaces": {"Ru(0001)": {"cell": "1.01 nm², 64 atoms before the gas, 3×3 k-points and 540 eV", "whole_molecule": {"held_by": "2 bonds between its C and the face's Ru, 2 bonds between its O and the face's Ru and 1 bond between its H and the face's Ru", "shortest_distances_Å": {"its C to the face's Ru": 2.16, "its O to the face's Ru": 2.12, "its H to the face's Ru": 1.82}, "its_most_stretched_bond": "C–O, by 12%", "bader_charge_of_the_bound_molecule_e": -0.56, "binding_energy_eV": {"r²SCAN+rVV10": -1.67, "rev-vdW-DF2": -1.35, "optB88-vdW": -1.28, "spread": "0.39 eV (23%)"}, "vibrations": "calculated", "desorption": {"log10_prefactor_per_second_at_250_C": 18.3, "log10_rate_constant_per_second": {"r²SCAN+rVV10": [-1.5, 2.3, 4.8], "rev-vdW-DF2": [2.2, 5.3, 7.4], "optB88-vdW": [3.1, 6.0, 8.0], "spread": [4.6, 3.7, 3.2]}}}, "fastest_reaction_by_r²SCAN+rVV10_at_250_C": {"equation": "butanal → C₄H₇O* + H*, by C–H scission", "doubts": ["Some of these results are doubtful; see the notes after them."], "sort": "scission of one of its C–H bonds", "lengths_at_its_top_Å": {"C–H, parting": 1.49}, "bader_charge_of_the_gas's_atoms_at_its_end_e": -0.89, "barrier_eV": {"r²SCAN+rVV10": 0.11, "rev-vdW-DF2": 0.15, "optB88-vdW": 0.22, "spread": "0.11 eV (100%)"}, "reaction_energy_eV": {"r²SCAN+rVV10": -2.26, "rev-vdW-DF2": -1.88, "optB88-vdW": -1.74, "spread": "0.52 eV (23%)"}, "vibrations": "calculated", "log10_prefactor_per_second_at_250_C": 13.0, "notes_on_the_results": {"doubts": ["Its reaction energy is that of a lower form of the product, to which no way was calculated."]}}}}, "inhibitor_layers": {"Ru(0001)": {"form": "a layer of C₄H₇O from butanal, held by C–Ru and O–Ru bonds (butanal → C₄H₇O* + ½ H₂)", "molecules_in_the_cell": 6, "molecules_per_nm2": 3.8, "height_Å": 4.8, "bonds_to_the_face": {"C–Ru": {"for_each_molecule": 3.0, "mean_Å": 2.32}, "O–Ru": {"for_each_molecule": 1.5, "mean_Å": 2.18}}, "share_of_the_face_hidden_from_above": 0.96, "widest_opening_from_above_Å": 0.7, "widest_opening_with_one_missing_Å": 2.8, "energy_of_adding_the_first_eV": {"r²SCAN+rVV10": -1.62, "rev-vdW-DF2": -1.35, "optB88-vdW": -1.27, "spread": "0.35 eV (22%)"}}, "AlN": {"no_layer": "No layer was built, since by r²SCAN+rVV10 the whole molecule leaves within a second even at 100 °C, and no reaction that was found would leave a lasting product within an hour at 1 kPa and up to 400 °C."}}, "precursor_on_a_full_layer": {"Ru(0001)": {"cell": "1.57 nm², with 172 atoms in the slab and its layer, 2×2 k-points and a cutoff of 540 eV", "not_searched": ["The clean face's reaction Ru(EtCp)₂ → Ru(EtCp)* + EtCp* wasn't searched here.", "The products of an attack at the O that anchors the inhibitor, with a ligand going to the face's Ru didn't keep their bonds as DFT relaxed them."], "whole_molecule": {"held_by": "no bond or hydrogen bond, going by distances", "shortest_distances_Å": {"its H to an inhibitor's H": 2.14}, "height_of_its_Ru_above_the_undisturbed_layer's_highest_heavy_atom_Å": 2.2, "bader_charge_of_the_bound_molecule_e": 0.02, "binding_energy_eV": {"r²SCAN+rVV10": -0.82, "rev-vdW-DF2": -0.7, "optB88-vdW": -0.97, "spread": "0.27 eV (33%)"}, "vibrations": "estimated", "desorption": {"log10_prefactor_per_second_at_250_C": 18.2, "log10_rate_constant_per_second": {"r²SCAN+rVV10": [9.8, 11.4, 12.5], "rev-vdW-DF2": [11.2, 12.6, "at once"], "optB88-vdW": [8.1, 10.0, 11.3], "spread": [3.1, 2.6, null]}}}, "fastest_reaction_by_r²SCAN+rVV10_at_250_C": {"equation": "Ru(EtCp)₂ → C₁₄H₁₇Ru* + H*, by C–H scission", "doubts": ["Some of these results are doubtful; see the notes after them."], "sort": "scission of one of its C–H bonds", "lengths_at_its_top_Å": {"C–H, parting": 1.74}, "barrier_eV": {"r²SCAN+rVV10": 1.67, "rev-vdW-DF2": 1.71, "optB88-vdW": 1.7, "spread": "0.04 eV (2%)"}, "top_eV": {"r²SCAN+rVV10": 0.85, "rev-vdW-DF2": 1.01, "optB88-vdW": 0.74, "spread": "0.27 eV (32%)"}, "reaction_energy_eV": {"r²SCAN+rVV10": 0.21, "rev-vdW-DF2": 0.43, "optB88-vdW": 0.15, "spread": "0.28 eV (133%)"}, "vibrations": "estimated", "log10_prefactor_per_second_at_250_C": 12.4, "notes_on_the_results": {"doubts": ["By r²SCAN+rVV10 at 250 °C its H could return within a second, so its rate holds only if that H is carried off.", "The search moved inhibitors by up to 2.1 Å across the face, and the energies include that. No barrier to those moves was calculated, so the layer may block more than this shows."]}}, "log10_rate_of_the_fastest_reaction_per_site_per_second": {"r²SCAN+rVV10": [-10.8, -9.1, -8.0], "rev-vdW-DF2": [-12.6, -10.6, -9.2], "optB88-vdW": [-9.4, -8.0, -7.0], "spread": [3.2, 2.6, 2.2]}}}, "precursor_on_a_layer_with_one_molecule_missing": {"Ru(0001)": {"cell": "1.57 nm², with 160 atoms in the slab and its layer, 2×2 k-points and a cutoff of 540 eV", "doubts": ["Some of these results are doubtful; see the notes after them."], "not_searched": ["The clean face's reaction Ru(EtCp)₂ → Ru(EtCp)* + EtCp* wasn't searched here.", "The products of an attack at the O that anchors the inhibitor, with a ligand going to the face's Ru didn't keep their bonds as DFT relaxed them."], "whole_molecule": {"held_by": "no bond or hydrogen bond, going by distances", "shortest_distances_Å": {"its H to an inhibitor's O": 2.21}, "height_of_its_Ru_above_the_undisturbed_layer's_highest_heavy_atom_Å": 1.0, "bader_charge_of_the_bound_molecule_e": -0.01, "binding_energy_eV": {"r²SCAN+rVV10": -0.95, "rev-vdW-DF2": -0.82, "optB88-vdW": -1.19, "spread": "0.37 eV (39%)"}, "vibrations": "estimated", "desorption": {"log10_prefactor_per_second_at_250_C": 18.2, "log10_rate_constant_per_second": {"r²SCAN+rVV10": [8.2, 10.1, 11.4], "rev-vdW-DF2": [9.8, 11.5, 12.5], "optB88-vdW": [5.4, 7.9, 9.5], "spread": [4.4, 3.6, 3.0]}}}, "fastest_reaction_by_r²SCAN+rVV10_at_250_C": {"equation": "Ru(EtCp)₂ → C₁₄H₁₇Ru* + H*, by C–H scission", "doubts": ["Some of these results are doubtful; see the notes after them."], "sort": "scission of one of its C–H bonds", "lengths_at_its_top_Å": {"C–H, parting": 1.58}, "barrier_eV": {"r²SCAN+rVV10": 0.36, "rev-vdW-DF2": 0.56, "optB88-vdW": 0.8, "spread": "0.44 eV (122%)"}, "top_eV": {"r²SCAN+rVV10": -0.59, "rev-vdW-DF2": -0.26, "optB88-vdW": -0.39, "spread": "0.33 eV (56%)"}, "reaction_energy_eV": {"r²SCAN+rVV10": -1.37, "rev-vdW-DF2": -0.95, "optB88-vdW": -1.08, "spread": "0.42 eV (31%)"}, "vibrations": "estimated", "log10_prefactor_per_second_at_250_C": 11.9, "notes_on_the_results": {"doubts": ["By r²SCAN+rVV10 at 250 °C its H could return within a second, so its rate holds only if that H is carried off.", "The search moved inhibitors by up to 2.1 Å across the face, and the energies include that. No barrier to those moves was calculated, so the layer may block more than this shows."]}}, "log10_rate_of_the_fastest_reaction_per_site_per_second": {"r²SCAN+rVV10": [4.2, 3.9, 3.2], "rev-vdW-DF2": [2.1, 1.2, 0.6], "optB88-vdW": [3.5, 2.5, 1.7], "spread": [2.1, 2.7, 2.6]}, "notes_on_the_results": {"doubts": ["The search moved inhibitors by up to 1.7 Å across the face, and the energies include that. No barrier to those moves was calculated, so the layer may block more than this shows."]}}}, "comparison": {"about": "These are calculated steps on ideal slabs, and no forecast of whether or where a film grows, even where the methods agree. A rule that we built on such steps called 22 of 50 published cases of selective deposition rightly (44%), where always saying “no selectivity” gets 25. What follows comes from the same states as the rates above. The precursor's uptake is how often an empty site gains it for at least a second. Where the bound molecule stays that long, every collision is assumed to count, less any that a calculated saddle before that state turns back. Otherwise it's the collisions times the chance of its likeliest reaction that leaves its central atom there. It has a range where a product can fall back or carry that atom off, or where the whole molecule, if it ignored its neighbours, would fill most sites but leaves within a second, as the further step that uses that state up takes a second or no time. Where r²SCAN+rVV10 has a by-product leave within that second, its calculated exit is the further step, and gives no range. By our own criterion the inhibitor stays where a lone molecule takes the layer's form within 100 s at 100 Pa, and then can't return to the gas within a second. A form that loses an H to a metal, or an acidic one to a bare metallic nitride's N or a metal's adsorbed O (whose hop to the metal is assumed), stays instead unless it's over 0.2 eV uphill in free energy, with that H adsorbed or gone as H₂ at 0.1 Pa, and always where we lack the H's energy. The layer is then taken to be complete, unless heat removes one of its molecules, or takes one over the top of a scission on a metal (other than a β hydrogen's), within a second, which may only thin it, and the precursor then has no rate. Nor has it where a form that wouldn't last crosses such a top, or loses one of two fragments other than H, sooner than it returns to the gas. Otherwise, where no form stays the surface is taken to be clean, though a few molecules may still break there, and where only another form does, whose layer wasn't calculated, the precursor has no rate. A layer is full by our own cut-off on what a further molecule gains, and a missing molecule's site is as it was before the inhibitor came. Further bonds, cross-links and reactions of a molecule's leftover ligands are left out, and only a few sorts of loss were searched. A form that has given off a by-product is assumed not to return, though on a hydroxylated oxide it might, by taking a neighbouring OH's proton.", "the_inhibitor's_fate": {"Ru(0001)": {"note": "These leave out its decomposition, which has no calculated rate.", "r²SCAN+rVV10": ["stays unless it decomposes", "stays unless it decomposes", "stays unless it decomposes"], "rev-vdW-DF2": ["stays unless it decomposes", "stays unless it decomposes", "stays unless it decomposes"], "optB88-vdW": ["stays unless it decomposes", "stays unless it decomposes", "stays unless it decomposes"]}, "AlN": {"r²SCAN+rVV10": ["reacts too slowly to stay", "reacts too slowly to stay", "reacts too slowly to stay"], "rev-vdW-DF2": ["reacts too slowly to stay", "reacts too slowly to stay", "reacts too slowly to stay"], "optB88-vdW": ["reacts too slowly to stay", "reacts too slowly to stay", "reacts too slowly to stay"], "HSE06-D3(BJ)": ["reacts too slowly to stay", "reacts too slowly to stay", "reacts too slowly to stay"], "ωB97M-V": ["reacts too slowly to stay", "reacts too slowly to stay", "reacts too slowly to stay"]}}, "log10_of_the_precursor's_uptake_on_Ru(0001)_over_that_on_AlN": {"without the inhibitor": {"r²SCAN+rVV10": [36.6, 30.5, 26.3], "rev-vdW-DF2": [37.0, 30.8, 26.5], "optB88-vdW": [32.4, 27.1, 23.4], "spread": [4.6, 3.7, 3.1]}}, "at_250_C": {"the inhibitor": "By r²SCAN+rVV10, on Ru(0001) the inhibitor stays unless it decomposes, and on AlN it reacts too slowly to stay. On Ru(0001) no rate is given for the layer's loss by heat or H₂. On AlN the inhibitor might stay by a reaction that was only partly calculated. The film's own surface is like Ru(0001), so in this model further doses of the inhibitor would fare on the film as they do there.", "without the inhibitor": "By r²SCAN+rVV10, on Ru(0001) the precursor binds by 3.2 eV and stays, and is assumed to be taken up at every collision, which is an upper limit, as any barrier on its way in is left out. On Ru(0001) its bound state already has a bond far longer than in the gas, and so is partly reacted. On AlN the precursor is taken up by reacting (N–H* + Ru(EtCp)₂ → N–Ru(EtCp)* + EtCpH), at under 10^-10 s⁻¹. On AlN that reaction may have an easier way than the one that is given, so the rate may be too low. Its calculated uptake is at least tenfold faster on Ru(0001) by all 3 methods."}}, "run_times": {"about": "Measured hours of all the calculations that this pair draws on, most of which other records share. A card is a GPU.", "programs": ["dft", "dft", "PET-MAD-S 1.6.0", "simple-dftd3 1.7"], "r²SCAN+rVV10": {"core_hours": 2188.77, "card_hours": 0.34}, "rev-vdW-DF2": {"core_hours": 255.69}, "optB88-vdW": {"core_hours": 192.9}, "HSE06-D3(BJ)": {"core_hours": 0.21, "card_hours": 0.08}, "ωB97M-V": {"core_hours": 0.49, "card_hours": 0.09}, "searches, and other runs": {"core_hours": 609.35, "card_hours": 0.32}}}